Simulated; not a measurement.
{"material": "NiAl(110) on RuB₂(110) (ruthenium diboride structure)", "family": "metal films on borides", "design": {"metal": "NiAl(110)", "substrate": "RuB2(110)"}, "interface": "NiAl(110) on RuB₂(110) (ruthenium diboride structure)", "metal_structure": "caesium chloride", "model": "A clean film on a clean face, at 0 K. It is strained to a common cell with at least six of its atoms to a layer, and never to a smaller one or a multiple of that, even where the two lattices match, so it usually meets the face at many different sites. The work of adhesion is the work to part them, or twice the metal's surface energy if that is less. The contact angle follows from it by the Young–Dupré equation.", "method": "r²SCAN+rVV10 with PAW at 450 eV, in the DFT code. The learned potential PET-MAD searched for the face's reconstruction and the film's placing, and DFT relaxed the lowest that it found, with the ceramic's lower half held and the film's outer layers rigid. There is no dipole correction. Each material's crystal and surface energy, and an insulator's band edges, were calculated once beforehand, and aren't among this design's timed runs.", "check_against_measurements": {"summary": "The work of adhesion was compared with published wetting, mostly read at second hand (Samsonov 1973, Passerone 2006 and 2007, and others). Nearly all is of liquid drops, whose works were divided by 0.78, the median ratio of the liquids' measured tensions to the calculated surface energies. On 18 pairs, changes were 1.21 J/m² off, against 1.36 for predicting none. All 18 were calculated to wet fully, though 13 were measured at over 90°, perhaps on oxidised faces. Each value is then twice the metal's surface energy, whatever the substrate. With one disputed pair, Cu on TiB₂, the method is no better than predicting no change. The height is unchecked. Those pairs are all on TiB₂, ZrB₂ and HfB₂, so the other borides are unchecked, as are films of Sb, Bi and compounds.", "properties": {"work of adhesion": {"bar": "missed, with an error in a change of 1.21 J/m² where at most 0.45 was allowed, and 55% of signs right where 80% were needed", "least_change_taken_as_resolved": "1.3 J/m²"}}}, "warnings": ["The film is perfectly ordered, and none of its elements is let gather at a face. Its contact angle is only formal."], "work_of_adhesion_J_per_m2": 3.49, "work_to_part_J_per_m2": 3.49, "work_to_part_before_sides_relax_J_per_m2": 4.22, "work_to_part_by_PET_MAD_J_per_m2": 2.96, "given_back_as_sides_relax_J_per_m2": {"film": 0.43, "ceramic": 0.3}, "contact_angle_degrees": 42, "metal_surface_energy_J_per_m2": 2.0, "ceramic_surface_energy_mean_of_both_faces_J_per_m2": 2.53, "first_layer_above_highest_ceramic_atom_angstrom": 1.57, "first_layer_to_nearest_ceramic_atom": {"Al–B": {"least_angstrom": 2.18, "mean_angstrom": 2.37, "film_atoms": 6, "film_atoms_near_the_least": 4, "near_means_within_angstrom": 0.35}, "Al–Ru": {"least_angstrom": 2.53, "mean_angstrom": 2.7, "film_atoms": 6, "film_atoms_near_the_least": 6, "near_means_within_angstrom": 0.35}, "Ni–B": {"least_angstrom": 2.01, "mean_angstrom": 2.1, "film_atoms": 6, "film_atoms_near_the_least": 6, "near_means_within_angstrom": 0.35}, "Ni–Ru": {"least_angstrom": 2.62, "mean_angstrom": 2.75, "film_atoms": 6, "film_atoms_near_the_least": 5, "near_means_within_angstrom": 0.35}}, "in_the_top_angstrom_of_a_cell_of_the_bare_face": "4 B and 2 Ru", "area_angstrom2": 65.9, "film_principal_strains": [-0.0015, -0.0468], "angle_as_laid_between_film_shortest_in_plane_bond_and_face_shortest_repeat_degrees": 34.0, "k_mesh": [4, 3, 1], "crystals": ["RuB₂ is indexed in Pmmn, with a = 2.862 Å, b = 4.634 Å, c = 4.035 Å, as DFT relaxed it. It started from the Crystallography Open Database's entry 1510818, which PET-MAD relaxed first.", "NiAl is indexed in Pm-3m, with a = 2.857 Å, as DFT relaxed it. It started from the Crystallography Open Database's entry 9008802, which PET-MAD relaxed first."], "structure_relaxed_by_PET_MAD": {"cell_angstrom": [[-5.447, 4.035, 0.0], [-5.447, -8.07, 0.0], [0.0, 0.0, 27.062]], "elements": ["B", "B", "B", "B", "B", "B", "Ru", "Ru", "Ru", "Ru", "Ru", "Ru", "B", "B", "B", "B", "B", "B", "B", "B", "B", "B", "B", "B", "Ru", "Ru", "Ru", "Ru", "Ru", "Ru", "B", "B", "B", "B", "B", "B", "B", "B", "B", "B", "B", "B", "Ru", "Ru", "Ru", "Ru", "Ru", "Ru", "B", "B", "B", "B", "B", "B", "B", "B", "B", "B", "B", "B", "Ru", "Ru", "Ru", "Ru", "Ru", "Ru", "B", "B", "B", "B", "B", "B", "Al", "Al", "Al", "Al", "Al", "Al", "Ni", "Ni", "Ni", "Ni", "Ni", "Ni", "Al", "Al", "Al", "Al", "Al", "Al", "Ni", "Ni", "Ni", "Ni", "Ni", "Ni", "Al", "Al", "Al", "Al", "Al", "Al", "Ni", "Ni", "Ni", "Ni", "Ni", "Ni", "Al", "Al", "Al", "Al", "Al", "Al", "Ni", "Ni", "Ni", "Ni", "Ni", "Ni"], "positions_angstrom": [[-7.119, -2.593, 5.5], [-7.119, -6.628, 5.5], [-7.119, 1.442, 5.5], [-4.396, -5.475, 5.5], [-4.396, 2.594, 5.5], [-4.396, -1.441, 5.5], [-7.941, -0.614, 5.904], [-7.941, -4.648, 5.904], [-2.494, -0.614, 5.904], [-5.218, -7.455, 5.906], [-5.218, 0.614, 5.906], [-5.218, -3.42, 5.906], [-5.989, -1.441, 6.182], [-5.989, -5.476, 6.182], [-5.989, 2.594, 6.182], [-8.714, -2.593, 6.18], [-3.267, 1.442, 6.18], [-3.267, -2.593, 6.18], [-5.612, -2.57, 7.791], [-5.612, -6.604, 7.791], [-5.612, 1.465, 7.791], [-8.335, -1.465, 7.791], [-8.335, -5.5, 7.791], [-2.888, -1.465, 7.791], [-6.379, -0.609, 8.297], [-6.379, -4.644, 8.297], [-0.932, -0.609, 8.297], [-9.101, -3.425, 8.296], [-3.655, 0.609, 8.296], [-3.655, -3.425, 8.296], [-4.43, -5.498, 8.753], [-4.43, 2.572, 8.753], [-4.43, -1.463, 8.753], [-7.154, -2.572, 8.753], [-7.154, -6.607, 8.753], [-7.154, 1.463, 8.753], [-9.524, -2.568, 10.236], [-4.106, 1.461, 10.22], [-4.115, -2.571, 10.228], [-6.825, -1.472, 10.241], [-6.814, -5.495, 10.223], [-1.375, -1.468, 10.218], [-4.854, -4.646, 10.718], [-4.876, 3.42, 10.689], [-4.893, -0.62, 10.713], [-7.591, -3.426, 10.746], [-2.149, 0.61, 10.685], [-7.617, 0.607, 10.672], [-8.353, -1.474, 11.238], [-8.372, -5.508, 11.17], [-2.931, -1.473, 11.157], [-5.647, -2.575, 11.237], [-5.635, -6.595, 11.163], [-5.654, 1.469, 11.175], [-7.982, -2.567, 12.777], [-2.577, 1.462, 12.662], [-2.575, -2.572, 12.651], [-5.246, -5.53, 12.706], [-5.322, 2.533, 12.697], [-5.306, -1.488, 12.744], [-3.326, -4.634, 13.22], [-8.772, -4.677, 13.13], [-3.324, -0.547, 13.065], [-6.022, -3.469, 13.219], [-6.052, -7.509, 13.056], [-6.107, 0.575, 13.097], [-6.826, -1.477, 13.882], [-6.87, -5.533, 13.532], [-1.501, -1.469, 13.605], [-9.584, -2.668, 13.666], [-4.18, 1.442, 13.622], [-4.064, -2.499, 13.616], [-8.569, -1.935, 15.558], [-11.278, -6.054, 15.444], [-7.565, -4.523, 15.46], [-15.086, -7.544, 15.54], [-10.306, -8.612, 15.28], [-12.335, -3.45, 15.441], [-10.866, -1.552, 14.924], [-13.61, -5.611, 15.367], [-9.956, -3.889, 15.404], [-6.317, -2.466, 15.661], [-12.656, -8.099, 15.466], [-9.015, -6.481, 15.534], [-10.431, -2.606, 17.447], [-13.119, -6.679, 17.5], [-9.499, -5.271, 17.514], [-11.319, 0.036, 17.534], [-12.206, -9.308, 17.577], [-14.042, -3.998, 17.467], [-9.032, -0.611, 17.586], [-11.76, -4.653, 17.473], [-8.13, -3.283, 17.516], [-15.391, -5.99, 17.444], [-10.834, -7.328, 17.484], [-12.705, -1.975, 17.469], [-8.591, -1.955, 19.542], [-11.315, -5.99, 19.542], [-7.683, -4.645, 19.542], [-14.946, -7.335, 19.542], [-10.407, -8.68, 19.542], [-12.222, -3.3, 19.542], [-10.861, -1.283, 19.542], [-13.584, -5.318, 19.542], [-9.953, -3.973, 19.542], [-6.322, -2.628, 19.542], [-12.676, -8.008, 19.542], [-9.045, -6.663, 19.542], [-10.407, -2.628, 21.562], [-13.13, -6.663, 21.562], [-9.499, -5.318, 21.562], [-11.315, 0.062, 21.562], [-12.222, -9.352, 21.562], [-14.038, -3.973, 21.562], [-9.045, -0.61, 21.562], [-11.769, -4.645, 21.562], [-8.137, -3.3, 21.562], [-15.4, -5.99, 21.562], [-10.861, -7.335, 21.562], [-12.676, -1.955, 21.562]]}, "structure_relaxed_by_DFT": {"cell_angstrom": [[-5.447, 4.035, 0.0], [-5.447, -8.07, 0.0], [0.0, 0.0, 27.062]], "elements": ["B", "B", "B", "B", "B", "B", "Ru", "Ru", "Ru", "Ru", "Ru", "Ru", "B", "B", "B", "B", "B", "B", "B", "B", "B", "B", "B", "B", "Ru", "Ru", "Ru", "Ru", "Ru", "Ru", "B", "B", "B", "B", "B", "B", "B", "B", "B", "B", "B", "B", "Ru", "Ru", "Ru", "Ru", "Ru", "Ru", "B", "B", "B", "B", "B", "B", "B", "B", "B", "B", "B", "B", "Ru", "Ru", "Ru", "Ru", "Ru", "Ru", "B", "B", "B", "B", "B", "B", "Al", "Al", "Al", "Al", "Al", "Al", "Ni", "Ni", "Ni", "Ni", "Ni", "Ni", "Al", "Al", "Al", "Al", "Al", "Al", "Ni", "Ni", "Ni", "Ni", "Ni", "Ni", "Al", "Al", "Al", "Al", "Al", "Al", "Ni", "Ni", "Ni", "Ni", "Ni", "Ni", "Al", "Al", "Al", "Al", "Al", "Al", "Ni", "Ni", "Ni", "Ni", "Ni", "Ni"], "positions_angstrom": [[-7.119, -2.593, 5.5], [-7.119, -6.628, 5.5], [-7.119, 1.442, 5.5], [-4.396, -5.475, 5.5], [-4.396, 2.594, 5.5], [-4.396, -1.441, 5.5], [-7.941, -0.614, 5.904], [-7.941, -4.648, 5.904], [-2.494, -0.614, 5.904], [-5.218, -7.455, 5.906], [-5.218, 0.614, 5.906], [-5.218, -3.42, 5.906], [-5.989, -1.441, 6.182], [-5.989, -5.476, 6.182], [-5.989, 2.594, 6.182], [-8.714, -2.593, 6.18], [-3.267, 1.442, 6.18], [-3.267, -2.593, 6.18], [-5.612, -2.57, 7.791], [-5.612, -6.604, 7.791], [-5.612, 1.465, 7.791], [-8.335, -1.465, 7.791], [-8.335, -5.5, 7.791], [-2.888, -1.465, 7.791], [-6.379, -0.609, 8.297], [-6.379, -4.644, 8.297], [-0.932, -0.609, 8.297], [-9.101, -3.425, 8.296], [-3.655, 0.609, 8.296], [-3.655, -3.425, 8.296], [-4.43, -5.498, 8.753], [-4.43, 2.572, 8.753], [-4.43, -1.463, 8.753], [-7.154, -2.572, 8.753], [-7.154, -6.607, 8.753], [-7.154, 1.463, 8.753], [-9.526, -2.561, 10.235], [-4.103, 1.466, 10.221], [-4.115, -2.562, 10.229], [-6.83, -1.477, 10.238], [-6.816, -5.498, 10.225], [-1.376, -1.472, 10.219], [-4.852, -4.638, 10.724], [-4.876, 3.427, 10.696], [-4.901, -0.612, 10.71], [-7.595, -3.424, 10.745], [-2.147, 0.61, 10.689], [-7.613, 0.607, 10.696], [-8.356, -1.468, 11.242], [-8.368, -5.51, 11.175], [-2.931, -1.462, 11.16], [-5.647, -2.571, 11.234], [-5.634, -6.589, 11.167], [-5.646, 1.474, 11.182], [-7.978, -2.564, 12.781], [-2.565, 1.454, 12.687], [-2.563, -2.569, 12.661], [-5.242, -5.518, 12.719], [-5.302, 2.552, 12.714], [-5.302, -1.467, 12.734], [-3.32, -4.62, 13.194], [-8.754, -4.67, 13.1], [-3.319, -0.558, 13.044], [-6.013, -3.448, 13.175], [-6.02, -7.504, 13.043], [-6.072, 0.593, 13.088], [-6.807, -1.454, 13.86], [-6.859, -5.536, 13.56], [-1.479, -1.446, 13.623], [-9.573, -2.664, 13.68], [-4.157, 1.452, 13.642], [-4.062, -2.49, 13.634], [-8.547, -1.939, 15.556], [-11.273, -6.041, 15.471], [-7.533, -4.509, 15.461], [-15.054, -7.545, 15.556], [-10.285, -8.571, 15.303], [-12.321, -3.454, 15.43], [-10.848, -1.544, 14.959], [-13.614, -5.61, 15.381], [-9.934, -3.91, 15.399], [-6.276, -2.438, 15.628], [-12.647, -8.097, 15.432], [-8.993, -6.465, 15.555], [-10.411, -2.6, 17.43], [-13.098, -6.677, 17.487], [-9.476, -5.254, 17.524], [-11.291, 0.039, 17.518], [-12.174, -9.298, 17.553], [-14.016, -4.0, 17.454], [-8.997, -0.62, 17.595], [-11.734, -4.64, 17.464], [-8.099, -3.273, 17.525], [-15.372, -5.991, 17.464], [-10.806, -7.307, 17.513], [-12.688, -1.972, 17.471], [-8.569, -1.95, 19.54], [-11.293, -5.985, 19.54], [-7.661, -4.64, 19.54], [-14.924, -7.33, 19.54], [-10.385, -8.674, 19.54], [-12.2, -3.295, 19.54], [-10.839, -1.277, 19.54], [-13.562, -5.312, 19.54], [-9.931, -3.967, 19.54], [-6.3, -2.622, 19.54], [-12.654, -8.002, 19.54], [-9.023, -6.657, 19.54], [-10.385, -2.622, 21.561], [-13.108, -6.657, 21.561], [-9.477, -5.312, 21.561], [-11.293, 0.068, 21.561], [-12.2, -9.347, 21.561], [-14.016, -3.967, 21.561], [-9.023, -0.605, 21.561], [-11.747, -4.64, 21.561], [-8.115, -3.295, 21.561], [-15.378, -5.985, 21.561], [-10.839, -7.33, 21.561], [-12.654, -1.95, 21.561]]}, "notes_on_the_results": {"warnings": ["The ceramic's top, from which the height is taken, is at its highest B, and 0.37 Å above the bare face's. Of the atoms in its outer 1 Å, 5 of 12 B have risen by 0.14 to 0.37 Å, 1 of 6 Ru has risen by 0.11 Å and 2 of 12 B have sunk by 0.12 to 0.15 Å. The rest have kept their heights within 0.1 Å."]}, "run_times": ["search of a film's placings with PET-MAD (120 atoms): 143 s on 16 vCPUs (AMD EPYC).", "r²SCAN+rVV10 relaxation of a slab, 5 runs (48 to 120 atoms): 49 to 264 s each on 16 vCPUs (AMD EPYC, Intel Xeon)."]}